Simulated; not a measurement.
{"formula": "YNiCu2Ga", "space_group": "Imm2", "property": "relaxed structure and formation energy", "method": {"name": "r²SCAN", "program": "dft", "known_error": "On alloys and other crystals with few anions or none in our tests, it missed measured formation enthalpies by 0.05 eV per atom and volumes by 1.5% on average. Its competing phases and elements may have used any of our builds. Put on one zero, their energies agreed within 0.13 meV per atom in nine of ten, but about one magnetic run in fifty ended in another state."}, "notes": ["A learned potential took the relaxation's first steps, and DFT finished it. No distortion of lower symmetry was looked for, except any that an order of spins or orbitals brings, so the crystal may be unstable against one.", "The hull is built from a list of measured and predicted phases of these elements, in the same method. Most of those were relaxed by a learned potential and then loosely by DFT, which in a few left the potential's cell as it was.", "In our tests the cohesive energies of 22 transition metals missed by 0.4 eV per atom on average, and a compound carries its elements' errors in proportion.", "The states at the Fermi level are averaged over about 0.1 eV.", "A label such as Cu1 counts that element's sites, in the structure's order.", "The formation energy is relative to hcp Y (ferromagnetic in r²SCAN, unlike the real metal; the moments lower that metal by about 40 meV per Y atom), ferromagnetic fcc Ni, fcc Cu and α-Ga.", "Our list of phases has no other structure of this formula, so none was compared."], "values": {"formation_energy_eV_per_atom": -0.324, "energy_above_hull_meV_per_atom": 97, "cohesive_energy_eV_per_atom": 4.2, "band_gap_eV": 0.0, "states_at_fermi_level_per_eV_per_atom": 0.55, "unenhanced_sommerfeld_coefficient_mJ_per_K2_per_mol_of_atoms": 1.3, "density_g_per_cm3": 7.22, "volume_Å3_per_atom": 15.84, "magnetic_order": "none", "dimensions_of_bonding": 3, "is_polar": true, "nearest_neighbours_Å": {"Ni–Cu": 2.35, "Ni–Ga": 2.39, "Y–Ni": 2.97}, "neighbours": {"Y": "4 Ni at 2.97 Å, 8 Cu (4 at 3.00, 2 at 3.18 and 2 at 3.36 Å) and 4 Ga (2 at 3.23 and 2 at 3.31 Å)", "Ni": "3 Cu (1 at 2.35 and 2 at 2.41 Å), 2 Ga at 2.39 Å and 4 Y at 2.97 Å", "Cu1": "1 Ni at 2.35 Å, 2 Cu at 2.44 Å, 2 Ga at 2.46 Å and 4 Y at 3.00 Å", "Cu2": "2 Ni at 2.41 Å, 2 Cu at 2.44 Å, 4 Ga at 2.74 Å and 4 Y (2 at 3.18 and 2 at 3.36 Å)", "Ga": "2 Ni at 2.39 Å, 6 Cu (2 at 2.46 and 4 at 2.74 Å) and 4 Y (2 at 3.23 and 2 at 3.31 Å) [distorted cuboctahedron]"}, "shortest_distances_of_other_pairs_Å": {"Y–Y": 3.83, "Ni–Ni": 3.83, "Ga–Ga": 3.83}, "lowest_mixture_of_other_formulas": [{"formula": "YCu5", "space_group": "P6/mmm", "share_of_atoms": 0.48, "formation_energy_eV_per_atom": -0.194, "structure_is_from": "the Materials Project"}, {"formula": "YNi3Ga2", "space_group": "P-62m", "share_of_atoms": 0.24, "formation_energy_eV_per_atom": -0.566, "structure_is_by_analogy": true}, {"formula": "YNiGa2", "space_group": "Cmmm", "share_of_atoms": 0.16, "formation_energy_eV_per_atom": -0.708, "structure_is_by_analogy": true}, {"formula": "YNiGa", "space_group": "Pnma", "share_of_atoms": 0.12, "formation_energy_eV_per_atom": -0.658, "structure_is_from": "the Materials Project"}], "energy_above_that_mixture_meV_per_atom": 97}, "structure": {"cell": {"a": 3.834, "b": 3.925, "c": 10.529}, "sites": [["Y", "2a", 0, 0, 0], ["Ni", "2a", 0, 0, 0.3921], ["Cu", "2a", 0, 0, 0.6155], ["Cu", "2b", 0, 0.5, 0.2587], ["Ga", "2b", 0, 0.5, 0.756]], "relaxed_in": "r²SCAN", "before_relaxation": {"source": "a calculated one from the Alexandria database", "space_group": "Imm2", "cell": {"a": 3.706, "b": 3.977, "c": 11.031}, "sites": [["Y", "2a", 0, 0, 0], ["Ni", "2a", 0, 0, 0.3976], ["Cu", "2a", 0, 0, 0.6147], ["Cu", "2b", 0, 0.5, 0.2641], ["Ga", "2b", 0, 0.5, 0.7548]]}}, "notes_on_the_results": {"notes": ["The YNi₃Ga₂ in the mixture lies 14 meV per atom below a measured form, which is in space group P6/mmm (COD 1523637).", "The YNiGa₂ in the mixture lies 14 meV per atom below a measured form, which is in space group Cmcm (COD 1523101).", "No lower state came from starting with parallel or opposed spins."]}, "run_times": {"relaxation_and_ground_state": ["The learned potential PET-OMat, first guess at the structure, which DFT may not use (5 atoms): 8 s on 4 vCPUs (Intel Xeon).", "r²SCAN single point, 9 runs: from 11 s (5 atoms, 400 k-points, spin-polarised, light settings) to 33 s (5 atoms, 1,125 k-points) on 4 vCPUs, summing to 2.9 min.", "r²SCAN single point, 3 runs (10 atoms, spin-polarised, light settings): from 11 s to 15 s (both of those: 240 k-points) on 16 vCPUs (AMD EPYC), summing to 38 s.", "r²SCAN relaxation (5 atoms, 480 k-points, 7 steps): 43 s on 4 vCPUs (Intel Xeon).", "r²SCAN relaxation (5 atoms, 1,125 k-points, 5 steps): 12 s on 16 vCPUs (AMD EPYC).", "r²SCAN single point with band energies (5 atoms, 576 k-points, bands at 512 k-points): 27 s on 16 vCPUs (Intel Xeon).", "Together these used 35 vCPU-minutes."]}}